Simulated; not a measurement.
{"formula": "Bi3InSe6", "space_group": "R3m", "property": "spontaneous polarisation and its reversal", "method": {"name": "r²SCAN+rVV10, with a search for a non-polar structure from which the Berry phase could be followed, at 0 K", "program": "The DFT code, with our own scripts for that search", "known_error": "The error of these figures isn't known, since our tests against measurement counted no such run."}, "notes": ["The search can miss a real ferroelectric, as in our tests it did NaNO₂, which reverses by turning its groups.", "The values leave out spin–orbit coupling.", "The remaining notes are on the crystal's structure and ground state.", "The ground state's two gaps alone don't show whether spin–orbit coupling has inverted the bands.", "Without spin–orbit coupling, the gap in r²SCAN+rVV10 of a compound of Pb, Bi or Po can be far wider than the real one, as it is in PbTe and Bi₂Te₃.", "With spin–orbit coupling a gap in r²SCAN+rVV10 is usually too narrow, unless the bands are inverted, so it needn't be nearer the real one than the gap without."], "caution": "Some of these results are doubtful; see the notes after them.", "structure": {"cell": {"a": 4.096, "c": 58.049}, "sites": [["Bi", "3a", 0, 0, 0], ["Bi", "3a", 0, 0, 0.1028], ["Bi", "3a", 0, 0, 0.5035], ["In", "3a", 0, 0, 0.6023], ["Se", "3a", 0, 0, 0.1972], ["Se", "3a", 0, 0, 0.2994], ["Se", "3a", 0, 0, 0.4089], ["Se", "3a", 0, 0, 0.6936], ["Se", "3a", 0, 0, 0.803], ["Se", "3a", 0, 0, 0.9136]], "relaxed_in": "r²SCAN+rVV10", "starting_structure": "a calculated one from the Materials Project"}, "values": {"spontaneous_polarisation_μC_per_cm2": null, "switching_barrier_upper_bound_meV_per_atom": null, "polar_well_depth_upper_bound_meV_per_atom": null, "ideal_switching_field_upper_bound_MV_per_cm": null}, "ground_state": {"method": "r²SCAN+rVV10", "program": "dft", "energy_above_hull_meV_per_atom": 4, "magnetic_order": "none"}, "notes_on_the_results": {"notes": ["This run failed a check, so its figures are only in these notes, as calculated, and aren't given as values. The non-polar structure that was found is so distant that, without a firm path to it, it says little of the polar well.", "No polarisation or barrier is given. The reference is a non-polar structure halfway to the reversed crystal, but it has no gap, or one under 0.15 eV, in r²SCAN+rVV10 (whose gaps are usually too narrow). Each atom is taken straight to a nearby place of its kind in the reversed copy, so routes on which a group turns far, and most on which layers slide, aren't tried.", "Relaxed with its symmetry held, the reference has space group R-3m, and came out 109 meV per atom above the crystal.", "With its own axes and origin, it has a = 4.056 Å and c = 57.088 Å, with Bi at 3a (0, 0, 0), Bi at 6c (0, 0, 0.4316), In at 3b (0, 0, 0.5), Se at 6c (0, 0, 0.0706), Se at 6c (0, 0, 0.1937) and Se at 6c (0, 0, 0.303).", "The search found only far references, which take a large shear, or a shift of over 1.2 Å for some atom or 0.56 Å as a root mean square. A real crystal may well not switch by so long a route."]}, "run_times": {"this_property": ["The learned potential PET-OMat, screening of polarisation-switching paths (10 atoms, 2 paths): 18 s on 4 vCPUs (AMD EPYC).", "r²SCAN+rVV10 relaxation, 5 runs (10 atoms): from 21 s (64 k-points, 8 steps) to 46 s (384 k-points, 5 steps) on 16 vCPUs (AMD EPYC), summing to 2.7 min.", "r²SCAN+rVV10 single point (10 atoms, 160 k-points): 12 s on 16 vCPUs (AMD EPYC).", "Together these used 48 vCPU-minutes."]}}